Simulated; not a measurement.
{"fragment": "Co(acac)3", "formula": "CoC15H21O6", "covered_by": "I*, 6 in the cell, or 3.8 a nm²", "abbreviations": {"acac": "acetylacetonate, C5H7O2"}, "face": "CoSi(100)", "about": "Part of a network of reactions for the thermal atomic layer deposition of CoSi on itself. The slab was cut from the crystal at rev-vdW-DF2's lattice (a = 4.419 Å), and is 7.5 Å thick, with its lowest 50% of atoms held and Co and Si outermost. In rev-vdW-DF2 it had the lowest surface energy, by only 1 to 3%, of 29 endings of 6 low-index faces that aren't polar, each in its smallest cell, at chemical potentials midway between those of the film's equilibria with its two neighbouring solids. In rev-vdW-DF2's tests of this slab with Cl, CO and an adatom, a finer k-mesh than the energies' moved an energy of adsorption by up to 0.008 eV (0.5%), a wider cell (where the site was the same) by 0.005 eV (0.3%), and more held layers by 0.01 eV (0.7%), where the percentages are of those energies' mean size. The clean slab has no moment in rev-vdW-DF2, but r²SCAN+rVV10 has a magnetic state that is 20 meV an atom lower, which isn't used.", "method": "Plane-wave PAW DFT in our DFT code. rev-vdW-DF2 made the structures and vibrations, from starts that learned potentials proposed, and r²SCAN+rVV10, optB88-vdW and RPBE are single points on those structures. optB88-vdW is close kin to rev-vdW-DF2, so their agreement shows little. RPBE has no dispersion, so it binds large fragments too weakly, to the slab and to each other. A star marks what is adsorbed. Energies are electronic, with no zero-point energy unless they say so. PET-MAD ran with D3 dispersion. The slab is Co64Si64, with its lowest 64 atoms held, in a cell of 1.56 nm² by 30 Å, with a dipole correction. Its k-mesh is 2×2 shifted for structures and 2×2 shifted for energies, which are extrapolated from a Gaussian smearing of 0.2 eV. Each energy had a search for lower electronic states. rev-vdW-DF2's also tested for a magnet, and the other methods have spin only where it found one. In a bond or a structure the slab's atoms are marked (s) and the layer's (l), and z is from the slab's highest atom under the layer alone. Atoms count as bonded within 1.22 times the sum of their covalent radii plus 0.1 Å, and hollows of different stacking aren't told apart. Wavenumbers are with the slab held still, so by the reduced mass the stretch of a bond to one of its atoms is too low, by up to about half where that atom is much the lighter. The layer is held still too, so the stretch of a heavy atom's bond to one of its light atoms can be several times too low. The layer's copies are spectators, and whatever the equation names is added to them. Every structure has that same count, which stay whole on the slab but are arranged anew, and its energy is taken against the layer alone, as its own search arranged it, which needn't be the lowest way. What is added can squeeze the spectators into the rest of a small cell, which can cost more than on a wide face at this coverage. Only a metal atom that is added, bare or in a complex, may bond to spectators, and not if one of its ligands is their like. Any other bond to one counts as another species, and so as another step. Whether such a layer would form, or last at a process's temperature, isn't tested here.", "the_layer_alone_in_rev-vdW-DF2": {"copies_by_their_bonds": {"I to 1 Co and 1 Si": 6}}, "known_errors": ["Against 9 binding energies of H, O and small molecules on Ru, Rh and Ir, derived from measurements, the mean absolute error was 0.33 eV (29% of the mean size) in rev-vdW-DF2, 0.49 (43%) in r²SCAN+rVV10, 0.33 (29%) in optB88-vdW and 0.29 (25%) in RPBE. In rev-vdW-DF2, all of them were too strong. RPBE's error is mostly that of NH₃ and two alkanes, which it binds too weakly or not at all. In rev-vdW-DF2, 7 differences between them of over 0.2 eV (0.61 on average) were 25% off, and 100% had the right sign. So rev-vdW-DF2 missed our pass mark (0.2 eV and 25%, with differences under 50% off and 85% right in sign). Trends between faces are barely tested. No measured case had a halogen, a precursor or a large ligand, or was on Mo or a compound.", "In all 26 whole reactions that were checked against tabulated enthalpies (of metal halides, carbonyls and RuO₄), all four methods put the way from the gaseous precursor to the film too far uphill, by a mean 1.6 to 1.9 eV a molecule (47% to 57% of the mean size). Their spread doesn't show this error, and how it's shared among the steps is unknown.", "That check is of clean faces. Among spectators only two values were checked, water's binding among O on Ru and CO's barrier to burning among O on Rh (with 0.44 of a layer, against the measured 0.5), and the mean absolute error was 0.18 eV (20% of the mean size) in rev-vdW-DF2, 0.33 (37%) in r²SCAN+rVV10, 0.18 (21%) in optB88-vdW and 0.27 (30%) in RPBE. These are too few for a pass.", "A lower arrangement may exist. A fragment that is no step's reactant has seldom had such a start.", "Of 161 random states and tops on covered faces, a search twice as long from another seed found one lower by over 0.1 eV for 29 (18%), by 1.12 eV at most, and only a higher one for 25. It found one for 1 of the 2 that had none.", "In 14 random cases with no spin in the narrower cells, VASP's r²SCAN+rVV10 gave the saddles' heights over their two ends within 0.008 eV of this program's on average (1.0% of their mean size), and 0.04 eV at worst."], "search": "The learned potential PET-MAD relaxed 56 starts, and then 32 changes to the lowest. The starts brought the free molecule down onto the layer or into a hole in it, or took its poses from the clean face, so a lower form may lie behind a barrier. Some were set aside, as two spectators came within bonding distance (1 start). Another learned potential relaxed the lowest again. DFT relaxed 5 of the proposed structures.", "reaction": "Co(acac)3(g) → Co(acac)3*", "its_energy_eV": {"covered": {"rev-vdW-DF2": -1.34, "r²SCAN+rVV10": -1.67, "optB88-vdW": -1.65, "RPBE": 2.51, "range": "4.18 eV, 233% of their mean size (0.33 eV without RPBE)", "signs": "differ, but only by RPBE's"}, "clean": {"rev-vdW-DF2": -2.16, "r²SCAN+rVV10": -2.54, "optB88-vdW": -2.31, "RPBE": 0.79}}, "rise_from_the_clean_face_eV": {"rev-vdW-DF2": 0.83, "r²SCAN+rVV10": 0.87, "optB88-vdW": 0.67, "RPBE": 1.71, "range": "1.04 eV, 102% of their mean size (0.20 eV without RPBE)", "signs": "agree"}, "in_rev-vdW-DF2": {"bonded": "C to 1 Co (×2); O to 1 Si; O to 1 Co", "bonded_on_the_clean_face": "C to 1 Co (×2); O to 1 Si; O to 1 Co", "bonds_to_the_slab_Å": {"C8–Co(s)": [2.09], "C10–Co(s)": [2.04], "O15–Si(s)": [1.79], "O29–Co(s)": [2.05]}, "own_bonds_Å": {"C2–C6": 1.5, "Co1–O7": 1.94, "C6–O7": 1.27, "C6–C8": 1.44, "C8–C10": 1.44, "C10–C11": 1.5, "Co1–O15": 1.97, "C10–O15": 1.45, "C16–C20": 1.5, "Co1–O21": 1.9, "C20–O21": 1.28, "C20–C22": 1.41, "C22–C24": 1.39, "C24–C25": 1.49, "Co1–O29": 1.96, "C24–O29": 1.34, "C30–C34": 1.51, "Co1–O35": 1.88, "C34–O35": 1.28, "C34–C36": 1.4, "C36–C38": 1.4, "C38–C39": 1.5, "Co1–O43": 1.88, "C38–O43": 1.28}, "bader_charge_e": -0.66, "bader_charges_e": {"Co1": 1.4, "C2": -0.0, "C6": 0.82, "O7": -1.08, "C8": -0.14, "C10": 0.29, "C11": 0.01, "O15": -1.22, "C16": 0.01, "C20": 0.77, "O21": -1.05, "C22": -0.02, "C24": 0.61, "C25": -0.01, "O29": -1.08, "C30": 0.02, "C34": 0.74, "O35": -1.06, "C36": -0.05, "C38": 0.75, "C39": 0.02, "O43": -1.05}, "work_function_eV": {"the_layer_alone": 5.19, "with_it": 3.94}, "to_the_nearest_spectators_Å": ["H13–I(l) 2.79", "H26–I(l) 2.85", "H9–I(l) 2.88"], "structure_Å": "Co1 0.00 0.00 3.27; C2 -0.49 3.89 3.79; H3 0.48 4.01 4.29; H4 -1.26 3.68 4.55; H5 -0.79 4.82 3.29; C6 -0.48 2.71 2.87; O7 0.46 1.86 3.01; C8 -1.68 2.52 2.10; H9 -2.43 3.28 2.34; C10 -2.23 1.23 1.82; C11 -3.58 0.93 2.41; H12 -3.43 0.39 3.35; H13 -4.22 0.32 1.77; H14 -4.11 1.87 2.62; O15 -1.32 0.10 1.81; C16 -0.01 -3.74 4.99; H17 0.41 -4.71 4.69; H18 -1.09 -3.81 5.11; H19 0.43 -3.48 5.97; C20 0.36 -2.65 4.02; O21 -0.50 -1.73 3.85; C22 1.67 -2.62 3.50; H23 2.38 -3.36 3.87; C24 2.17 -1.60 2.70; C25 3.63 -1.36 2.64; H26 3.80 -0.31 2.94; H27 4.18 -2.03 3.30; H28 4.04 -1.48 1.62; O29 1.39 -0.71 2.09; C30 -2.43 1.38 6.35; H31 -2.22 1.82 7.34; H32 -2.99 2.11 5.74; H33 -3.08 0.50 6.47; C34 -1.17 0.98 5.64; O35 -1.35 0.61 4.42; C36 0.07 1.02 6.29; H37 0.10 1.40 7.31; C38 1.26 0.58 5.71; C39 2.57 0.70 6.45; H40 2.43 1.03 7.48; H41 3.20 1.43 5.92; H42 3.10 -0.26 6.43; O43 1.37 0.06 4.55; Co(s) -1.93 2.20 0.05; Si(s) -0.87 0.01 0.09; Co(s) 1.28 -1.01 0.07; I(l) -4.85 -2.34 2.31; I(l) 4.64 2.37 2.48; I(l) -4.79 4.94 2.45"}, "run_times": ["a search for a fragment's layers with the learned potential PET-MAD (144 atoms): 2,284 s on 16 vCPUs (AMD EPYC).", "anneals by molecular dynamics, and relaxations with a learned potential, and not DFT (134 atoms): 41 s on one shared H100.", "relaxations with a learned potential, and not DFT, 2 runs (134 to 177 atoms): 2 s each on one shared H100.", "rev-vdW-DF2 relaxation of a slab in our DFT code, 10 runs (134 to 177 atoms): 81 to 3,071 s each on 16 vCPUs (AMD EPYC, Intel Xeon).", "rev-vdW-DF2 single point on a slab in our DFT code, with a search for lower electronic states, 4 runs (134 to 177 atoms): 81 to 3,172 s each on 16 vCPUs (Intel Xeon).", "a search for a fragment's poses with the learned potential PET-MAD (171 atoms): 3,131 s on 16 vCPUs (AMD EPYC).", "a search for a fragment's poses among spectators with the learned potential PET-MAD (177 atoms): 1,736 s on 16 vCPUs (Intel Xeon).", "r²SCAN+rVV10 single point on a slab in our DFT code, with a search for lower electronic states, 2 runs (134 to 177 atoms): 400 to 562 s each on 16 vCPUs (AMD EPYC, Intel Xeon).", "optB88-vdW single point on a slab in our DFT code, with a search for lower electronic states, 2 runs (134 to 177 atoms): 84 to 137 s each on 16 vCPUs (Intel Xeon).", "RPBE single point on a slab in our DFT code, with a search for lower electronic states, 2 runs (134 to 177 atoms): 64 to 73 s each on 16 vCPUs (AMD EPYC, Intel Xeon).", "rev-vdW-DF2 force constants of an adsorbate by finite differences in our DFT code, 8 runs (177 atoms): 1,468 to 3,183 s each on 16 vCPUs (AMD EPYC, Intel Xeon)."]}